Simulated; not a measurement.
{"formula": "Pd5Zn", "space_group": "Cmmm", "property": "relaxed structure and formation energy", "method": {"name": "r²SCAN", "program": "dft", "known_error": "On alloys and other crystals with few anions or none in our tests, it missed measured formation enthalpies by 0.05 eV per atom and volumes by 1.5% on average. Its competing phases and elements may have used any of our builds. Put on one zero, their energies agreed within 0.13 meV per atom in nine of ten, but about one magnetic run in fifty ended in another state."}, "notes": ["A learned potential took the relaxation's first steps, and DFT finished it. No distortion of lower symmetry was looked for, except any that an order of spins or orbitals brings, so the crystal may be unstable against one.", "The hull is built from a list of measured and predicted phases of these elements, in the same method. Most of those were relaxed by a learned potential and then loosely by DFT, which in a few left the potential's cell as it was.", "In our tests the cohesive energies of 22 transition metals missed by 0.4 eV per atom on average, and a compound carries its elements' errors in proportion.", "The states at the Fermi level are averaged over about 0.1 eV.", "A label such as Pd1 counts that element's sites, in the structure's order.", "The formation energy is relative to fcc Pd (ferromagnetic in r²SCAN, unlike the real metal; the moments lower that metal by about 10 meV per Pd atom) and hcp Zn."], "caution": "Some of these results are doubtful; see the notes after them.", "values": {"formation_energy_eV_per_atom": -0.241, "energy_above_hull_meV_per_atom": 4, "cohesive_energy_eV_per_atom": 3.9, "band_gap_eV": 0.0, "states_at_fermi_level_per_eV_per_atom": 1.0, "unenhanced_sommerfeld_coefficient_mJ_per_K2_per_mol_of_atoms": 2.35, "density_g_per_cm3": 11.31, "volume_Å3_per_atom": 14.63, "magnetic_order": "ferromagnetic", "kind_of_order_is_decided_in_this_method": false, "dimensions_of_bonding": 3, "is_polar": false, "nearest_neighbours_Å": {"Pd–Zn": 2.7, "Pd–Pd": 2.71}, "neighbours": {"Pd1": "8 Pd (4 at 2.71 and 4 at 2.74 Å) and 4 Zn at 2.74 Å [cuboctahedron]", "Pd2": "10 Pd at 2.71 to 2.81 Å and 2 Zn at 2.75 Å [cuboctahedron]", "Pd3": "2 Zn at 2.70 Å and 10 Pd (6 at 2.74, 2 at 2.79 and 2 at 2.81 Å) [cuboctahedron]", "Zn": "12 Pd (4 at 2.70, 4 at 2.74 and 4 at 2.75 Å) [cuboctahedron]"}, "shortest_distances_of_other_pairs_Å": {"Zn–Zn": 3.83}, "lowest_mixture_of_other_formulas": [{"formula": "Pd8Zn", "space_group": "I4/mmm", "share_of_atoms": 0.75, "formation_energy_eV_per_atom": -0.166, "structure_is_from": "OQMD"}, {"formula": "Pd2Zn", "space_group": "Pnma", "share_of_atoms": 0.25, "formation_energy_eV_per_atom": -0.48, "structure_is_from": "the Materials Project"}], "energy_above_that_mixture_meV_per_atom": 4}, "structure": {"cell": {"a": 3.833, "b": 11.672, "c": 3.923}, "sites": [["Pd", "2a", 0, 0, 0], ["Pd", "4i", 0, 0.3353, 0], ["Pd", "4j", 0, 0.1634, 0.5], ["Zn", "2c", 0.5, 0, 0.5]], "relaxed_in": "r²SCAN", "before_relaxation": {"source": "a calculated one from the Open Quantum Materials Database", "space_group": "Cmmm", "cell": {"a": 3.881, "b": 11.803, "c": 3.963}, "sites": [["Pd", "2a", 0, 0, 0], ["Pd", "4i", 0, 0.3351, 0], ["Pd", "4j", 0, 0.1635, 0.5], ["Zn", "2c", 0.5, 0, 0.5]]}}, "notes_on_the_results": {"notes": ["Learned potentials relaxed some other structures of this formula and put them higher, and DFT didn't calculate them, so one may still be lower. The nearest are in space groups P-62m and R32, and are estimated to lie about 25 and 30 meV per atom higher.", "The relaxed crystal is itself among the listed phases, one from OQMD.", "The magnetic order is undecided, since the lowest states are too close to rank with confidence. DFT often gives a metal weak moments that the real one lacks, so this one's may not be real."]}, "run_times": {"relaxation_and_ground_state": ["The learned potential PET-MAD, first guess at the structure, which DFT may not use (6 atoms): 12 s on 4 vCPUs (Intel Xeon).", "r²SCAN single point, 11 runs: from 8 s (6 atoms, 480 k-points, light settings) to 28 s (6 atoms, 972 k-points, spin-polarised) on 4 vCPUs (AMD EPYC), summing to 3.0 min.", "r²SCAN relaxation, 3 runs (6 atoms, 5 steps): from 11 s (972 k-points) to 15 s (480 k-points, spin-polarised) on 16 vCPUs (AMD EPYC), summing to 41 s.", "r²SCAN single point with band energies (6 atoms, 972 k-points, bands at 375 k-points, spin-polarised): 21 s on 16 vCPUs (AMD EPYC).", "Together these used 29 vCPU-minutes."]}}